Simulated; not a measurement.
{"formula": "Ba2In", "space_group": "Pnma", "property": "electron–phonon coupling and superconductivity", "method": {"name": "An attempt at harmonic phonons and their coupling to the electrons by linear response in r²SCAN, without spin–orbit coupling, and then at the isotropic Eliashberg equations, with an assumed μ* of 0.13, the conventional value (arXiv:cond-mat/9604124), which we take at the phonons' root mean square energy", "program": "dft", "known_error": "In our tests on 39 superconductors it gave 0.3 to 5.5 times the measured transition temperature, and typically 1.3 times, on 20 its λ was typically 1.5 times the value inferred from experiment, and a few metals that hardly superconduct, or don't, got transitions of up to 12 K."}, "caution": "Some of these results are doubtful; see the notes after them.", "structure": {"cell": {"a": 8.243, "b": 5.926, "c": 10.975}, "sites": [["Ba", "4c", 0.0198, 0.25, 0.1899], ["Ba", "4c", 0.1729, 0.25, 0.5752], ["In", "4c", 0.2361, 0.25, 0.8955]], "relaxed_in": "r²SCAN", "starting_structure": "a calculated one from the Materials Project"}, "values": {"electron_phonon_coupling_lambda": null, "superconducting_temperature_K": null}, "ground_state": {"method": "r²SCAN", "program": "dft", "energy_above_hull_meV_per_atom": 10, "magnetic_order": "ferromagnetic", "kind_of_order_is_decided_in_this_method": false}, "notes_on_the_results": {"notes": ["No value is given. The ground state has moments, which a run in PBEsol didn't keep, and this calculation is of the crystal without them.", "The run's numbers follow all the same. They may be far off.", "The DFT code relaxed the crystal again in r²SCAN, where its volume is 0.4% smaller. Linear response gave its harmonic phonons and their coupling to the electrons, on a mesh that stands for a supercell 14 Å wide. The electrons' smearing of 0.4 eV, with which the phonons were calculated, can hide a weak charge-density wave. For the sums over the Fermi surface, the phonons and their coupling were interpolated onto a much denser mesh.", "Coupling: λ = 1.22, with 1.91 states per eV per atom at r²SCAN's Fermi level. The density of states is averaged over much less than 0.1 eV, and a mean over that range differs from it. The phonons that couple have a logarithmic mean of 4.5 meV and a root mean square of 6.3 meV, so λ⟨ω²⟩ = 49 meV². That product goes inversely as the mass of the atoms that move, so it weighs light atoms most, and compares the strength of scattering only between crystals of like masses. The highest phonon is 11.9 meV.", "Phonons under 5.2 meV give half of λ. By wavevector, the 42% of the zone that couples most strongly gives half. The three lowest of the 36 branches give 32%. By the atoms that move, Ba gives 0.84 and In gives 0.38.", "Transition: the isotropic Eliashberg equations give 4.3 K with an assumed repulsion of μ* = 0.13 at the phonons' root mean square energy, 5.0 K with 0.10 and 3.6 K with 0.16. McMillan's formula gives 4.2 K, and Allen and Dynes's 4.6 K.", "The anisotropic equations, which let the gap vary over the Fermi surface as it can in a clean crystal, and follow the density of states away from the Fermi level, give 4.6 K. At a quarter of that temperature, the middle 90% of the states at the Fermi level have gaps of 0.68 to 0.92 meV, a spread of 29% of their mean.", "The coupling makes the electrons 1 + λ = 2.22 times as heavy, and with that their heat capacity over the temperature is γ = 29.94 mJ/(mol K²) per formula unit. The bands alone give a plasma energy of E = 1.9 eV and a Fermi speed of v = 0.18 × 10⁶ m/s, in the mean over directions. Without defects, the London penetration depth is then ħc√(1 + λ)/E = 155 nm. Mitrović's fit gives a superconducting gap of Δ = 0.747 meV for the isotropic transition, and so a coherence length of ħv/(πΔ(1 + λ)) = 22.6 nm.", "With an eighth of the points on the mesh for the Fermi surface, λ comes out 3% higher, and the transition 0.2 K higher. The density of states on the mesh for the Fermi surface is 5% above the converged one, so λ is probably about as much too high. The figure that is given for the states at the Fermi level is the converged one, and not the mesh's. The phonons' own mesh wasn't refined. At q = (0, 0, 0.5), q = (0, 0.5, 0.5), q = (0.5, 0, 0), q = (0.5, 0, 0.5), q = (0.5, 0.5, 0) and q = (0.5, 0.5, 0.5) in the reciprocal axes of the cell that is given, where a distortion would double the primitive cell, the phonons are merely interpolated, so an instability there could be missed.", "The Fermi level lies on a narrow peak, where the density of states is 54% above its mean over about 0.2 eV either way. The smeared phonons don't feel that peak, and scattering would wash it out, so λ may be too high.", "The remaining notes are on the crystal's structure and ground state.", "Learned potentials relaxed some other structures of this formula and put them higher, and DFT didn't calculate them, so one may still be lower.", "The magnetic order is undecided, since the lowest states are too close to rank with confidence. DFT often gives a metal weak moments that the real one lacks, so this one's may not be real."]}, "run_times": {"this_property": ["r²SCAN single point (12 atoms, 24 k-points): 11 s on 4 vCPUs (AMD EPYC).", "r²SCAN relaxation, 2 runs (12 atoms): 11 s (168 k-points, 2 steps) and 14 s (80 k-points, 4 steps) on 16 vCPUs (AMD EPYC).", "r²SCAN DFPT electron–phonon coupling with its ground state, Boltzmann resistivity and Eliashberg equations (12 atoms, 32 k-points, 4-point q-mesh, 864-point fine k- and q-mesh): 3.6 h on 60 vCPUs (Intel Xeon).", "Together these used 214 vCPU-hours."]}}